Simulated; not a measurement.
{"material": "amorphous Sc₀.₈Ta₀.₂O₁.₇ on GaN", "family": "amorphous insulators on GaN and silicon carbide", "design": {"channel": "GaN", "host": "Sc", "guest": "Ta", "share": 0.2, "nitrogen": 0}, "what": "band alignment of amorphous Sc₀.₈Ta₀.₂O₁.₇ on GaN(0001)", "method": "The line-up is the mean of 10 stacks in r²SCAN, and the insulator's edges are the median of 6 vibrating cells in dielectric-dependent PBE0. All were quenched with the learned potential PET-MAD. The channel's edges are HSE06's, with spin–orbit coupling. The code is our DFT code, but for the channel's lattice and spin–orbit shift and the permittivity, which are VASP's. The interfaces are abrupt, with no interlayer. A stack has a gap if r²SCAN gives it over 0.3 eV at its one k-point. The others are averaged in, and the barriers are unsound if they are the majority. VASP is version 6.6.1, in our patched build r9 for the channel, and our patched build r10 for the permittivity. Stacks and cells of the glass are tested by their structures, with limits of our own, and those that fail are left out of the means. A stack fails if no chain of bonds leads through its insulator, if it holds a molecule of N₂, or if it partly crystallised. A cell of the glass fails for either of the last two reasons, and also counts as partly crystallised if neighbouring cations' bond-order vectors q₆ overlap by over 0.5 on average. One with a bond between two anions is also run in r²SCAN on 2×2×2 k-points, and fails unless it has a gap of at least 0.5 eV there. Any that fail several tests are counted under only one. The method's own check against measurements was made without these tests. In 2 of the 6 cells of the glass that count, the conduction edge passes over a different number of empty levels in the snapshot than at rest, so its shift with the vibrations is partly a change of level. PET-MAD gives forces in two ways, as the gradient of its energy and by a quicker direct prediction, which needn't agree with it. The glass alone was quenched with the gradient. The stacks, and the glasses in the method's own check against measurements, were quenched with the direct forces. On average, the middles of the stacks' films are 82% as dense as the glass. The optical permittivity is from r²SCAN in VASP.", "check_against_measurements": {"summary": "Barriers for holes were compared with 18 photoemission values from three groups, mostly of simple oxides on GaN. A change of insulator within one group's values was 0.63 eV off, against 1.03 eV for predicting no change, but among the metal oxides alone it was hardly better than predicting no change. Barriers for electrons failed the same check (1.6 eV off, no better than no change), and oxynitrides, the interface's own dipole and the other properties are unchecked.", "properties": {"barrier for holes": {"bar": "missed, with an error in a change of 0.63 eV, where 0.5 was allowed and predicting no change gives 1.03", "least_change_taken_as_resolved": "0.65 eV"}}, "failed": {"barrier for electrons": "an error in a change of 1.63 eV, against a bar of 0.50 and 1.60 for predicting no change"}}, "known_limit": "Against 12 measured cases on GaN and SiC, ten of this method's conduction edges were within about 0.8 eV, as often high as low. MgO's was about 3 eV too low, and that of an oxide of Al and Ti 1.5 eV too high. So a change in the barrier for electrons between insulators was no better than predicting none.", "caveats": ["By our own rule, a cell is partly crystallised if its cations' strongest Bragg peak is over half a perfect crystal's. Glassy ones have 0.15 to 0.4 of it, and some lie between.", "The hybrid's gaps of these glasses can miss those of real films by about 2 eV either way. Silica's is 9.9 eV against a measured 8.9 (Afanas'ev and Stesmans, 2000), and MgO's barriers on GaN are 2.3 eV for holes and 0.1 for electrons, against a measured 1.2 and 2.8 (Supardan and colleagues, 2019)."], "percent_of_stacks_with_a_gap": 100.0, "channel_gap_ev": 3.154, "values": {"electron_barrier_ev": 1.576, "hole_barrier_ev": 1.037, "insulator_gap_ev": 5.767, "density_g_cm3": 4.777, "optical_permittivity": 4.193}, "standard_errors_of_sampling": {"electron_barrier_ev": 0.107, "hole_barrier_ev": 0.083, "insulator_gap_ev": 0.093, "density_g_cm3": 0.032, "optical_permittivity": 0.034}, "tests_of_the_structures": {"stacks": {"calculated": 10, "passed": 10}, "cells_of_the_glass": {"calculated": 6, "passed": 6}}, "definitions": "The barrier for holes is the channel's valence edge less the insulator's, and that for electrons is the insulator's conduction edge less the channel's. By our own rule, the glass's valence edge passes over one filled level for every 20 anions, which in oxides usually puts it 0.2 to 0.7 eV under the highest, and with nitrogen can put it further. Its conduction edge passes over up to as many empty levels that are spread over fewer than ten atoms.", "run_times": ["r²SCAN and HSE06 on the channel's crystal in our DFT code (4 atoms): 11 s on 16 vCPUs (Intel Xeon).", "melt and quench of the insulator on the channel with PET-MAD, 10 runs (285 atoms): 604 to 3,430 s each on 16 vCPUs (AMD EPYC, Intel Xeon).", "r²SCAN relaxation of the stack in our DFT code, 10 runs (375 atoms): 436 to 1,107 s each on 16 vCPUs (AMD EPYC, Intel Xeon).", "melt, quench and vibrations of the glass with PET-MAD, on its energy's gradient, 6 runs (108 atoms): 2,922 to 3,204 s each on 4 vCPUs (Intel Xeon).", "r²SCAN relaxation of the glass in our DFT code, 6 runs (108 atoms): 87 to 781 s each on 16 vCPUs (AMD EPYC, Intel Xeon).", "levels of the glass in our DFT code, once with HSE06 and twice with dielectric-dependent PBE0, 6 runs (108 atoms): 212 to 793 s each on 16 vCPUs (AMD EPYC, Intel Xeon)."]}